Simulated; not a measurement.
{"material": "amorphous SiO₂/largely crystalline HfO₂ with an oxide layer of 50% Be and 50% Sn", "family": "dipole layers between amorphous silica and largely crystalline hafnia", "design": {"dopant": "Sn", "codopant": "Be", "share": 50}, "added_cations_1e14_per_cm2": {"Be": 3.63, "Sn": 3.63}, "method": "Learned potentials made this structure. NEP89 quenched the two films, and PET-MAD relaxed them, and then, with every mass set to 25 u, melted the middle of the stack at 5000 K, held it at 3200 K for 4.5 ps, cooled it to 1400 K in 9 ps and then to 100 K, and relaxed it. r²SCAN at 500 eV (PAW, Γ point, dipole correction) then relaxed it for up to 12 steps, towards 0.12 eV/Å. Atoms tagged 0 stayed where the potentials put them, and those tagged 2 moved as one body. The undoped stacks' and crystalline oxides' values were calculated beforehand in the DFT code, with the same PAW files. A threshold shift is the vacuum step of a blank, which is the same stack with a layer of HfO₂, less this stack's.", "check_against_measurements": "This method missed its check: for six elements, differences between mean shifts were 0.32 V off, where 0.25 was allowed and predicting no change gives 0.44. That supports a large change's direction, and not its size. The other quantities are unchecked. No measured shift was compared for Be. No measured shift was compared for Sn.", "limits": "There is no silicon channel, gate metal or fixed charge, and the layer was put at the interface by hand. The potentials have no explicit long-range electrostatics. PET-MAD's energies favour large dipoles more than r²SCAN's do, so it probably exaggerates differences between layers. The slab's free faces can set its gap. The melt's height is fixed by an assumed volume for each oxide, which the added thickness mostly repeats.", "note": "This is one small glass. Its step scatters from glass to glass by 0.6 to 1.2 V, depending on the layer, so only the mean of many is a prediction. A state's shares are as the DFT code divides it among the atoms, and another division would give other shares.", "zero_of_the_shifts": "The blank only adds HfO₂ to HfO₂, which should shift nothing, yet its vacuum step lies 0.26 ± 0.05 V from that of the stack with no layer, for an unknown cause. So the zero of these shifts is unsure by about that much, and those from the blank were mostly more negative than the measured ones.", "threshold_shift_of_all_cells_V": {"mean": -0.002, "standard_error": 0.074, "cells": 120, "mean_from_the_stack_with_no_layer": 0.257}, "r2SCAN": {"vacuum_step_hafnia_less_silica_eV": -1.278, "slab_gap_eV": 3.516, "highest_filled_state_shares": {"O": 0.95, "Si": 0.01, "Hf": 0.01, "Sn": 0.0, "Be": 0.02}, "lowest_empty_state_shares": {"O": 0.58, "Si": 0.02, "Hf": 0.05, "Sn": 0.33, "Be": 0.01}, "threshold_shift_V": -0.512, "largest_force_left_eV_per_angstrom": 0.048, "dopants": {"Be": {"effective_coordination_number": 3.19, "oxygen_bond_angstrom": 1.56, "share_of_its_oxygens_on_Si": 0.46, "share_of_its_oxygens_on_Hf": 0.69}, "Sn": {"effective_coordination_number": 4.73, "oxygen_bond_angstrom": 2.023, "share_of_its_oxygens_on_Si": 0.33, "share_of_its_oxygens_on_Hf": 0.72}}, "Si_O_Si_bridges": 41, "oxygens_on_one_Si": 15, "O_O_bonds": 0}, "structure_from_the_learned_potentials": {"cell_angstrom": [10.5, 10.5, 29.0], "elements": "O O Si O Si O Si O O O O Si O Si O O Si O O O O O O Si O O O O Si O O O Si Si Si O O Si O O Si O Si O O Si Si O O Si O Si Si O Si Si O O O O O O O O O O O Si O O Si Si Hf O O Hf O Hf Hf O O O O O O Hf O Hf O O O O O Hf Hf O Hf Hf O O Hf Hf O O Hf Hf Hf O O Hf O Hf O O O O O O Hf Hf O O O Hf O Hf O O O O O O O O O O O O Hf O O O Hf Hf O O O Sn O Be Be O O Be O Sn O Sn O Be O O Sn O", "tags": "11100011000100101010111111001111011110100100110001010000101110011011010122222211221222221121222212211121121121211122221212121121112111112112112111111111111111111111", "positions_angstrom": [[6.425, 2.758, 10.741], [3.392, 6.47, 9.728], [0.469, 6.227, 11.149], [10.055, 2.446, 9.287], [4.059, 4.326, 6.337], [10.076, 6.903, 8.129], [3.056, 6.912, 12.698], [6.552, 0.509, 11.824], [9.13, 8.247, 6.25], [6.52, 6.773, 8.092], [8.006, 0.011, 6.182], [3.921, 7.959, 10.188], [5.602, 4.932, 6.271], [1.937, 6.441, 6.029], [0.968, 7.379, 10.099], [5.473, 0.71, 6.92], [6.278, 7.968, 16.318], [7.048, 4.171, 8.324], [4.781, 8.847, 16.375], [9.766, 10.467, 8.035], [8.922, 0.469, 10.589], [5.526, 7.933, 10.167], [3.529, 9.266, 9.314], [3.191, 0.362, 9.592], [4.881, 4.499, 9.982], [9.545, 6.694, 11.863], [3.003, 5.303, 5.491], [2.064, 6.485, 7.655], [7.655, 9.997, 14.741], [3.496, 0.317, 17.963], [2.183, 3.899, 9.792], [3.315, 8.153, 11.676], [3.913, 1.186, 6.764], [7.943, 6.553, 11.418], [6.454, 4.142, 9.904], [6.195, 0.197, 14.858], [1.725, 6.073, 12.177], [9.46, 9.825, 6.545], [7.375, 5.206, 10.738], [7.665, 1.368, 8.377], [1.809, 9.397, 6.287], [7.953, 7.706, 10.251], [6.841, 5.403, 7.269], [6.835, 9.361, 8.296], [7.289, 6.644, 12.96], [0.651, 3.387, 10.146], [6.793, 7.977, 9.151], [0.389, 10.054, 5.762], [3.007, 0.001, 6.054], [3.458, 1.552, 13.89], [3.948, 2.685, 6.045], [3.447, 4.871, 9.36], [1.074, 7.456, 8.49], [0.328, 6.162, 5.724], [9.141, 1.09, 9.052], [9.542, 6.713, 6.602], [9.922, 4.725, 13.506], [3.537, 4.511, 7.818], [1.857, 0.481, 10.433], [2.121, 2.599, 13.917], [10.481, 4.847, 10.429], [3.166, 1.264, 8.209], [1.465, 8.93, 7.85], [8.562, 2.08, 12.679], [8.334, 10.034, 13.259], [2.218, 7.992, 5.525], [10.302, 8.06, 14.303], [5.456, 1.618, 11.435], [8.254, 5.712, 6.489], [0.76, 2.548, 11.531], [6.946, 0.243, 7.426], [8.151, 0.643, 12.05], [9.976, 8.849, 23.071], [2.973, 2.352, 21.502], [8.222, 4.756, 23.498], [8.225, 0.942, 21.983], [9.971, 2.354, 21.5], [4.724, 0.942, 21.986], [2.96, 2.308, 19.302], [8.244, 1.414, 19.755], [2.973, 7.6, 21.486], [1.225, 9.994, 23.503], [8.203, 6.505, 19.694], [8.228, 9.998, 23.504], [9.975, 5.073, 21.683], [6.475, 8.851, 23.075], [6.473, 10.327, 21.694], [1.226, 6.188, 21.966], [7.284, 3.998, 18.506], [8.403, 5.695, 15.797], [4.721, 9.998, 23.509], [6.597, 6.824, 17.517], [9.98, 7.6, 21.483], [2.975, 3.605, 23.084], [6.474, 3.609, 23.079], [8.222, 2.312, 23.455], [1.344, 10.339, 17.68], [9.973, 3.606, 23.082], [9.976, 10.327, 21.688], [2.038, 8.97, 16.274], [5.051, 0.442, 16.443], [8.328, 5.502, 17.768], [4.726, 2.31, 23.459], [1.744, 4.699, 16.336], [6.526, 7.835, 19.363], [1.225, 0.941, 21.982], [10.18, 2.481, 19.311], [1.294, 6.451, 19.844], [1.224, 7.552, 23.442], [10.089, 7.998, 19.348], [1.225, 4.75, 23.5], [10.235, 2.828, 13.316], [7.413, 8.413, 15.178], [4.831, 6.48, 19.888], [6.475, 5.074, 21.678], [8.227, 7.558, 23.437], [6.47, 2.353, 21.499], [2.976, 5.07, 21.686], [3.154, 7.564, 19.439], [8.225, 6.191, 21.964], [2.891, 6.619, 17.646], [4.726, 4.754, 23.5], [10.144, 6.683, 17.842], [2.974, 8.849, 23.074], [1.161, 1.082, 19.805], [8.229, 0.017, 18.123], [1.22, 2.307, 23.456], [6.355, 1.265, 17.741], [2.558, 7.632, 14.096], [6.772, 9.189, 17.516], [6.476, 7.603, 21.485], [3.006, 0.013, 13.871], [1.521, 3.734, 19.487], [4.697, 1.083, 19.958], [8.543, 0.245, 15.886], [9.755, 1.411, 17.686], [4.728, 7.557, 23.437], [4.498, 3.4, 18.855], [6.262, 2.594, 19.297], [2.974, 10.325, 21.69], [9.982, 9.446, 17.941], [1.784, 2.003, 17.581], [4.725, 6.189, 21.965], [1.182, 9.577, 14.314], [8.191, 9.07, 19.636], [0.693, 0.395, 15.762], [4.477, 0.986, 10.348], [1.639, 2.82, 15.836], [10.182, 2.576, 15.313], [5.704, 6.528, 13.689], [1.058, 0.938, 11.612], [4.701, 8.925, 19.402], [5.374, 6.871, 15.224], [4.332, 10.346, 19.155], [0.498, 0.432, 12.946], [3.366, 7.494, 15.909], [3.951, 1.841, 15.463], [1.141, 5.271, 18.15], [4.437, 6.138, 12.92], [9.812, 1.198, 16.056], [1.577, 8.897, 19.179], [4.527, 2.015, 12.742], [9.192, 6.462, 14.194], [9.883, 4.173, 18.241]]}, "structure_after_r2SCAN": {"cell_angstrom": [10.5, 10.5, 29.0], "elements": "O O Si O Si O Si O O O O Si O Si O O Si O O O O O O Si O O O O Si O O O Si Si Si O O Si O O Si O Si O O Si Si O O Si O Si Si O Si Si O O O O O O O O O O O Si O O Si Si Hf O O Hf O Hf Hf O O O O O O Hf O Hf O O O O O Hf Hf O Hf Hf O O Hf Hf O O Hf Hf Hf O O Hf O Hf O O O O O O Hf Hf O O O Hf O Hf O O O O O O O O O O O O Hf O O O Hf Hf O O O Sn O Be Be O O Be O Sn O Sn O Be O O Sn O", "tags": "11100011000100101010111111001111011110100100110001010000101110011011010122222211221222221121222212211121121121211122221212121121112111112112112111111111111111111111", "positions_angstrom": [[6.63, 2.702, 10.66], [3.481, 6.423, 9.707], [0.584, 6.201, 11.133], [10.055, 2.446, 9.287], [4.059, 4.326, 6.337], [10.076, 6.903, 8.129], [3.208, 6.863, 12.65], [6.718, 0.386, 11.723], [9.13, 8.247, 6.25], [6.52, 6.773, 8.092], [8.006, 0.011, 6.182], [3.962, 7.933, 10.151], [5.602, 4.932, 6.271], [1.937, 6.441, 6.029], [1.051, 7.369, 10.092], [5.473, 0.71, 6.92], [6.735, 7.922, 16.206], [7.048, 4.171, 8.324], [5.274, 8.853, 16.301], [9.766, 10.467, 8.035], [9.053, 0.43, 10.549], [5.565, 7.928, 10.195], [3.584, 9.234, 9.259], [3.318, 0.341, 9.572], [4.93, 4.395, 10.003], [9.65, 6.711, 11.805], [3.003, 5.303, 5.491], [2.064, 6.485, 7.655], [8.143, 9.894, 14.626], [4.032, 0.385, 17.856], [2.239, 3.856, 9.786], [3.361, 8.124, 11.635], [3.913, 1.186, 6.764], [8.035, 6.548, 11.359], [6.523, 4.118, 9.898], [6.715, 0.132, 14.773], [1.843, 6.041, 12.159], [9.46, 9.825, 6.545], [7.449, 5.193, 10.708], [7.665, 1.368, 8.377], [1.809, 9.397, 6.287], [8.003, 7.698, 10.198], [6.841, 5.403, 7.269], [6.835, 9.361, 8.296], [7.422, 6.639, 12.89], [0.692, 3.376, 10.108], [6.793, 7.977, 9.151], [0.389, 10.054, 5.762], [3.007, 0.001, 6.054], [3.802, 1.505, 13.756], [3.948, 2.685, 6.045], [3.509, 4.819, 9.371], [1.074, 7.456, 8.49], [0.328, 6.162, 5.724], [9.141, 1.09, 9.052], [9.542, 6.713, 6.602], [10.066, 4.712, 13.36], [3.537, 4.511, 7.818], [2.063, 0.489, 10.513], [2.528, 2.588, 13.798], [10.558, 4.852, 10.385], [3.166, 1.264, 8.209], [1.465, 8.93, 7.85], [8.641, 1.982, 12.702], [8.632, 9.88, 13.079], [2.218, 7.992, 5.525], [10.632, 8.097, 14.166], [5.675, 1.533, 11.298], [8.254, 5.712, 6.489], [0.828, 2.549, 11.494], [6.946, 0.243, 7.426], [8.301, 0.557, 11.996], [10.6, 8.891, 22.897], [3.596, 2.394, 21.328], [8.845, 4.798, 23.324], [8.849, 0.984, 21.808], [10.594, 2.396, 21.325], [5.347, 0.984, 21.812], [3.567, 2.37, 19.119], [8.842, 1.416, 19.602], [3.597, 7.642, 21.312], [1.848, 10.036, 23.329], [8.802, 6.533, 19.52], [8.851, 10.04, 23.33], [10.598, 5.114, 21.509], [7.099, 8.892, 22.901], [7.097, 10.368, 21.519], [1.85, 6.229, 21.792], [7.919, 3.976, 18.389], [8.86, 5.665, 15.686], [5.345, 10.039, 23.334], [7.087, 6.782, 17.38], [10.603, 7.642, 21.309], [3.599, 3.647, 22.91], [7.098, 3.65, 22.905], [8.846, 2.354, 23.281], [1.876, 10.416, 17.578], [10.596, 3.648, 22.907], [10.6, 10.368, 21.513], [2.528, 9.04, 16.145], [5.573, 0.449, 16.327], [8.893, 5.501, 17.641], [5.349, 2.352, 23.285], [2.198, 4.712, 16.127], [7.089, 7.848, 19.199], [1.848, 0.983, 21.807], [10.765, 2.495, 19.14], [1.885, 6.48, 19.674], [1.848, 7.593, 23.267], [10.68, 8.004, 19.175], [1.848, 4.792, 23.325], [10.312, 2.794, 13.256], [7.885, 8.308, 15.058], [5.427, 6.52, 19.712], [7.098, 5.115, 21.504], [8.851, 7.6, 23.263], [7.093, 2.394, 21.325], [3.6, 5.112, 21.511], [3.735, 7.591, 19.272], [8.849, 6.232, 21.79], [3.424, 6.612, 17.487], [5.35, 4.796, 23.326], [10.718, 6.688, 17.669], [3.598, 8.89, 22.9], [1.764, 1.117, 19.632], [8.785, -0.012, 17.984], [1.844, 2.349, 23.282], [6.956, 1.253, 17.568], [2.809, 7.599, 14.062], [7.328, 9.143, 17.375], [7.1, 7.645, 21.311], [3.316, -0.025, 13.627], [2.134, 3.788, 19.333], [5.31, 1.114, 19.791], [9.114, 0.132, 15.704], [10.309, 1.384, 17.543], [5.352, 7.599, 23.263], [5.122, 3.41, 18.645], [6.867, 2.576, 19.127], [3.598, 10.367, 21.516], [10.558, 9.444, 17.783], [2.309, 2.092, 17.436], [5.348, 6.231, 21.79], [1.549, 9.601, 14.22], [8.773, 9.089, 19.487], [1.25, 0.516, 15.649], [4.701, 0.916, 10.194], [1.979, 2.83, 15.671], [10.508, 2.604, 15.236], [5.925, 6.491, 13.571], [1.247, 0.985, 11.649], [5.273, 8.966, 19.236], [5.733, 6.873, 15.112], [4.872, 10.381, 19.031], [0.703, 0.515, 12.997], [3.815, 7.543, 15.769], [4.415, 1.696, 15.284], [1.722, 5.29, 17.974], [4.609, 6.122, 12.85], [10.302, 1.172, 15.927], [2.169, 8.93, 19.029], [4.814, 2.007, 12.591], [9.473, 6.519, 14.067], [10.477, 4.182, 18.084]]}, "run_times": ["melt and quench of 2 cells with the learned potential PET-MAD, 64 runs (164 atoms): 2,167 to 7,486 s each on 4 vCPUs (AMD EPYC, Intel Xeon).", "r²SCAN relaxation, 128 runs (164 atoms): 135 to 988 s each on 16 vCPUs (AMD EPYC, Intel Xeon).", "HSE06 single point, 4 runs (164 atoms): 730 to 1,393 s each on 16 vCPUs (AMD EPYC, Intel Xeon)."]}